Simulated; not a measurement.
{"formula": "LaZr2Cu", "space_group": "P4mm", "property": "relaxed structure and formation energy", "method": {"name": "r²SCAN", "program": "dft", "known_error": "On alloys and other crystals with few anions or none in our tests, it missed measured formation enthalpies by 0.05 eV per atom and volumes by 1.5% on average. Its competing phases and elements may have used any of our builds. Put on one zero, their energies agreed within 0.13 meV per atom in nine of ten, but about one magnetic run in fifty ended in another state."}, "notes": ["A learned potential took the relaxation's first steps, and DFT finished it. No distortion of lower symmetry was looked for, except any that an order of spins or orbitals brings, so the crystal may be unstable against one.", "The hull is built from a list of measured and predicted phases of these elements, in the same method. Most of those were relaxed by a learned potential and then loosely by DFT, which in a few left the potential's cell as it was.", "In our tests the cohesive energies of 22 transition metals missed by 0.4 eV per atom on average, and a compound carries its elements' errors in proportion.", "The states at the Fermi level are averaged over about 0.1 eV.", "A label such as Zr1 counts that element's sites, in the structure's order.", "The formation energy is relative to double hcp La, ω-Zr (lower in r²SCAN than its usual form) and fcc Cu.", "Our list of phases has no other structure of this formula, so none was compared."], "values": {"formation_energy_eV_per_atom": -0.016, "energy_above_hull_meV_per_atom": 80, "cohesive_energy_eV_per_atom": 4.82, "band_gap_eV": 0.0, "states_at_fermi_level_per_eV_per_atom": 0.7, "unenhanced_sommerfeld_coefficient_mJ_per_K2_per_mol_of_atoms": 1.65, "density_g_per_cm3": 6.78, "volume_Å3_per_atom": 23.58, "magnetic_order": "none", "dimensions_of_bonding": 3, "is_polar": true, "nearest_neighbours_Å": {"Zr–Cu": 2.77, "Zr–Zr": 3.12, "La–Cu": 3.22}, "neighbours": {"La": "4 Cu at 3.22 Å, 4 La at 3.32 Å and 5 Zr (1 at 3.66 and 4 at 3.69 Å)", "Zr1": "4 Cu at 2.77 Å, 8 Zr (4 at 3.12 and 4 at 3.32 Å) and 1 La at 3.66 Å", "Zr2": "8 Zr (4 at 3.12 and 4 at 3.32 Å), 1 Cu at 3.52 Å and 4 La at 3.69 Å", "Cu": "5 Zr (4 at 2.77 and 1 at 3.52 Å), 4 La at 3.22 Å and 4 Cu at 3.32 Å"}, "lowest_mixture_of_other_formulas": [{"formula": "Zr2Cu", "space_group": "I4/mmm", "share_of_atoms": 0.75, "formation_energy_eV_per_atom": -0.128, "structure_is_from": "the Materials Project"}, {"formula": "La", "share_of_atoms": 0.25}], "energy_above_that_mixture_meV_per_atom": 80}, "structure": {"cell": {"a": 3.319, "c": 8.561}, "sites": [["La", "1a", 0, 0, 0], ["Zr", "1a", 0, 0, 0.428], ["Zr", "1b", 0.5, 0.5, 0.6677], ["Cu", "1b", 0.5, 0.5, 0.2567]], "relaxed_in": "r²SCAN", "before_relaxation": {"source": "a calculated one from the Alexandria database", "space_group": "P4mm", "cell": {"a": 3.336, "c": 8.484}, "sites": [["La", "1a", 0, 0, 0], ["Zr", "1a", 0, 0, 0.4351], ["Zr", "1b", 0.5, 0.5, 0.6772], ["Cu", "1b", 0.5, 0.5, 0.2585]]}}, "notes_on_the_results": {"notes": ["No lower state came from starting with parallel or opposed spins."]}, "run_times": {"relaxation_and_ground_state": ["The learned potential PET-MAD, first guess at the structure, which DFT may not use (4 atoms): 9 s on 4 vCPUs (AMD EPYC).", "r²SCAN single point, 11 runs: from 6 s (4 atoms, 384 k-points, light settings) to 38 s (8 atoms, 200 k-points, spin-polarised, light settings) on 4 vCPUs, summing to 2.9 min.", "r²SCAN relaxation (4 atoms, 384 k-points, 5 steps): 14 s on 4 vCPUs (AMD EPYC).", "r²SCAN relaxation (4 atoms, 2,250 k-points, 5 steps): 14 s on 16 vCPUs (AMD EPYC).", "r²SCAN single point with band energies (4 atoms, 432 k-points, bands at 234 k-points): 20 s on 4 vCPUs (AMD EPYC).", "Together these used 18 vCPU-minutes."]}}